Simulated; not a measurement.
{"formula": "FeSn", "space_group": "P6/mmm", "property": "surface energy and work function", "of": {"face": "(1 0 -1 1)", "termination": "half a plane of Fe, with Sn at 1.07 Å beneath it as cut"}, "method": {"name": "r²SCAN on a slab", "program": "dft", "known_error": "In our r²SCAN tests on four faces of Fe and Ni, work functions were 0.25 to 1.0 eV too low, and Fe's mean surface energy matched measurement; other magnets' are untested."}, "notes": ["The slab was started in the crystal's magnetic order, and no other was tried at the face.", "The surface stress is rough: in our test on one face of a metal, it went from 0.8 to 1.9 N/m with the mesh and the thickness.", "The moments are sizes, for each element's outermost atoms, however deep those lie. Each is within a sphere whose radius is about 0.4 of its atom's shortest bond, so a change in that bond at the face changes the value by that alone.", "The cut leaves half of one plane on each side, and a face that ends in a whole plane can have very different values.", "The cut breaks 23.4 Fe–Sn (2.65 to 2.73 Å), 5.8 Fe–Fe (2.65 Å) and 2.9 Sn–Sn (3.07 Å) bonds per nm², for the two new faces together.", "The slab is bare and stoichiometric. A learned potential (PET-OMat) chose its cut and starting positions, from which r²SCAN relaxed it. A reconstruction may have been missed, and no other thickness was tried.", "The values leave out spin–orbit coupling.", "The remaining notes are on the crystal's structure and ground state.", "r²SCAN puts the magnetic metals Cr, Fe and Co too low in energy beside many of their compounds, so one that has been made can seem unstable, most of all where that element is among its competing phases. r²SCAN puts grey tin, the reference for Sn, about 0.1 eV per atom too far below white tin, the metal (against the real difference in Mehl et al., arXiv:2010.07168). So a metal's formation energy can be about 0.1 eV too high for each Sn atom, as our fit to measured intermetallics also finds, with a wide scatter. That changes its energy above the hull only where elemental Sn is a competing phase.", "r²SCAN can give a metal moments that are too large, or that the real one lacks, and can choose the wrong order."], "values": {"surface_energy_J_per_m2": 1.22, "work_function_eV": 4.11, "tensile_surface_stress_averaged_over_directions_N_per_m": 1.0, "outer_atoms_move_out_from_slab_middle_A": {"Fe": -0.2}, "moment_within_spheres_of_topmost_atoms_μB": {"Fe": 2.95}, "their_moment_within_spheres_in_the_crystal_μB": {"Fe": 2.6}}, "measured": ["Measured on FeSn (hexagonal kagome (alternating Fe3Sn and Sn2 layers), P6/mmm): work function 4.1 eV (film, (0001) face, secondary electron cut-off photoemission)."], "structure": {"cell": {"a": 5.31, "c": 4.515}, "sites": [["Fe", "3f", 0.5, 0, 0], ["Sn", "1a", 0, 0, 0], ["Sn", "2d", "1/3", "2/3", 0.5]], "relaxed_in": "r²SCAN", "starting_structure": "a measured one from the Crystallography Open Database", "slab": {"atoms": 48, "thickness_A": 12.9, "surface_cell": {"a": 5.31, "b": 12.89, "gamma": 90.0}}}, "ground_state": {"method": "r²SCAN", "program": "dft", "energy_above_hull_meV_per_atom": 69, "magnetic_order": "ferromagnetic"}, "notes_on_the_results": {"notes": ["Another cut of this face gives 1.25 J/m², as the mean of its two sides."]}, "run_times": {"this_property": ["The learned potential PET-OMat, first guess at the structure, which DFT may not use (6 atoms): 8 s on 4 vCPUs (Intel Xeon).", "The learned potential PET-OMat, screening and relaxations of candidate slabs, 3 runs (at most 96 atoms): from 31 s (1 face) to 2.2 min (12 faces) on 16 vCPUs, summing to 3.4 min.", "r²SCAN relaxation in a fixed cell, 6 runs (spin-polarised, cell with vacuum): from 94 s (18 atoms, 49 k-points, 3 steps) to 29 min (48 atoms, 21 k-points, 10 steps) on 16 vCPUs, summing to 67 min.", "r²SCAN single point, 10 runs (spin-polarised): from 69 s (6 atoms, 2,541 k-points) to 17 min (48 atoms, 55 k-points, cell with vacuum) on 16 vCPUs, summing to 54 min.", "r²SCAN single point, 2 runs (6 atoms, spin-polarised): 72 s (1,815 k-points) and 4.4 min (1,980 k-points) on 4 vCPUs (AMD EPYC).", "Together these used 33 vCPU-hours.", "These runs were for 6 cuts of its faces together."]}}